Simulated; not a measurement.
{"series": "Ru(PhEt)(chd)* → Ru(chd)* + PhEt* (PhEt is ethylbenzene, C8H10) (chd is 1,3-cyclohexadiene, C6H8) on Ru(10-15)", "what_changes": "the layer that covers the face", "about": "These values are gathered from the members' own records, and the series may have further members that aren't given here. A pair of members is compared in the methods that have both. The methods disagree on it if two put it in opposite orders, each by more than any stated margin, and it's otherwise too close to tell if one is within that margin. Signs are counted likewise. A percentage is null where the mean size is within the margin. Agreement between methods doesn't show that they're right.", "quantities": [{"quantity": "the top above the free molecule, in eV", "methods_and_checks": ["Plane-wave PAW DFT. rev-vdW-DF2 made the structures and vibrations, from starts that learned potentials proposed, and r²SCAN+rVV10, optB88-vdW and RPBE are single points on those structures. optB88-vdW is close kin to rev-vdW-DF2, so their agreement shows little. RPBE has no dispersion, so it binds large fragments too weakly, to the slab and to each other. A star marks what is adsorbed. Energies are electronic, with no zero-point energy unless they say so. PET-MAD ran with D3 dispersion. A covered cell keeps its whole layer, and no barrier to getting through that is counted. Against 15 barriers of small molecules on Ru, Rh, Ir and NiAl, derived from measurements (three are those of functionals that match molecular beams, one of them RPBE), the mean absolute error was 0.41 eV (46% of the mean size) in rev-vdW-DF2, 0.50 (55%) in r²SCAN+rVV10, 0.35 (39%) in optB88-vdW and 0.16 (18%) in RPBE. On average rev-vdW-DF2 put the 7 from the gas 0.56 eV (77%) too low, the 5 splittings on the surface 0.29 eV (31%) too low and the 3 recombinations 0.28 eV (22%) too high. In rev-vdW-DF2, 29 differences between them of over 0.2 eV (0.87 on average) were 58% off, and 86% had the right sign. So rev-vdW-DF2 missed our pass mark (0.2 eV and 25%, with differences under 50% off and 85% right in sign). RPBE met it. Trends between faces are barely tested. No measured case had a halogen, a precursor or a large ligand, or was on Mo or a silicide. That check is of clean faces. Among spectators only two values were checked, water's binding among O on Ru and CO's barrier to burning among O on Rh (with 0.44 of a layer, against the measured 0.5), and the mean absolute error was 0.18 eV (20% of the mean size) in rev-vdW-DF2, 0.33 (37%) in r²SCAN+rVV10, 0.18 (21%) in optB88-vdW and 0.27 (30%) in RPBE. These are too few for a pass."], "members": [{"member": "none", "note": "The Ru–C distance is already 2.58 Å in the minimum before this saddle, which is past what counts as a bond. ", "rev-vdW-DF2": -5.4, "r²SCAN+rVV10": -6.05, "optB88-vdW": -5.3, "RPBE": -2.34}, {"member": "PhEt*, 2 in the cell, or 1.2 a nm² (PhEt is ethylbenzene, C8H10)", "note": "Its own record lists doubts.", "rev-vdW-DF2": -4.77, "r²SCAN+rVV10": -5.26, "optB88-vdW": -4.77, "RPBE": -1.43}, {"member": "CO*, 10 in the cell, or 5.9 a nm²", "note": "The Ru–C distance is already 2.57 Å in the minimum before this saddle, as such a bond is stretched in the reactant too. Its own record lists doubts.", "rev-vdW-DF2": -4.46, "r²SCAN+rVV10": -5.36, "optB88-vdW": -4.23, "RPBE": 0.56}, {"member": "NH*, 10 in the cell, or 5.9 a nm²", "note": "The Ru–C distance is already 2.60 Å in the minimum before this saddle, as such a bond is stretched in the reactant too. Its own record lists doubts. ", "rev-vdW-DF2": -2.49, "r²SCAN+rVV10": -2.95, "optB88-vdW": -2.49, "RPBE": 1.07}, {"member": "O*, 10 in the cell, or 5.9 a nm²", "note": "The Ru–C distance is already 2.58 Å in the minimum before this saddle, as such a bond is stretched in the reactant too. Its own record lists doubts. ", "rev-vdW-DF2": -3.31, "r²SCAN+rVV10": -3.71, "optB88-vdW": -3.43, "RPBE": -0.09}, {"member": "H*, 20 in the cell, or 11.8 a nm²", "note": "Its own record lists doubts.", "rev-vdW-DF2": -3.36, "r²SCAN+rVV10": -3.92, "optB88-vdW": -3.12, "RPBE": 0.02}], "agreement": {"margin": 0.05, "all methods but RPBE": {"on_each_member's_sign": {"agree": 6, "disagree": 0}, "on_each_pair's_order": {"agree": 13, "disagree": 2}}, "all methods": {"on_each_member's_sign": {"agree": 3, "disagree": 2, "too_close_to_tell": 1}, "on_each_pair's_order": {"agree": 11, "disagree": 4}}, "r²SCAN+rVV10 against rev-vdW-DF2": {"on_each_member's_sign": {"agree": 6, "disagree": 0}, "on_each_pair's_order": {"agree": 13, "disagree": 1, "too_close_to_tell": 1}, "mean_difference": -0.577, "mean_absolute_difference_as_percent_of_the_mean_size": 14.5, "mean_absolute_difference_in_changes_between_members_as_percent_of_their_mean_size": 15.7}, "optB88-vdW against rev-vdW-DF2": {"on_each_member's_sign": {"agree": 6, "disagree": 0}, "on_each_pair's_order": {"agree": 14, "disagree": 0, "too_close_to_tell": 1}, "mean_difference": 0.075, "mean_absolute_difference_as_percent_of_the_mean_size": 2.9, "mean_absolute_difference_in_changes_between_members_as_percent_of_their_mean_size": 12.9}, "RPBE against rev-vdW-DF2": {"on_each_member's_sign": {"agree": 3, "disagree": 2, "too_close_to_tell": 1}, "on_each_pair's_order": {"agree": 12, "disagree": 2, "too_close_to_tell": 1}, "mean_difference": 3.6, "mean_absolute_difference_as_percent_of_the_mean_size": 90.7, "mean_absolute_difference_in_changes_between_members_as_percent_of_their_mean_size": 54.2}}}]}